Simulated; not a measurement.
{"formula": "Sr3Co2O5Cl2", "space_group": "Imm2", "property": "altermagnetism and spin splitting", "method": {"name": "r²SCAN+U (U = 2.3 eV on Co)", "program": "dft", "known_error": "Its classing of a given order agreed with a second analysis for all 137 antiferromagnets in our tests, so it is as sure as the calculated order and structure."}, "notes": ["The remaining notes are on the crystal's structure and ground state.", "In our tests on oxides, the gap in r²SCAN with a U missed measured ones by 0.5 eV on average, and was about as often too wide as too narrow.", "r²SCAN+U can choose the wrong magnetic order, or give one to a crystal that really has none.", "With a U, an order of the d orbitals can distort a crystal far more than it really does."], "structure": {"cell": {"a": 4.075, "b": 23.987, "c": 3.76}, "sites": [["Sr", "2a", 0, 0, 0], ["Sr", "4d", 0, 0.1552, 0.0044], ["Co", "4d", 0, 0.4218, 0.0071], ["O", "2b", 0, 0.5, 0.973], ["O", "4d", 0, 0.0847, 0.5039], ["O", "4d", 0, 0.4076, 0.4985], ["Cl", "4d", 0, 0.2961, 0.0031]], "relaxed_in": "r²SCAN+U (U = 2.3 eV on Co)", "starting_structure": "a measured one from the Crystallography Open Database"}, "values": {"is_altermagnet": false, "largest_spin_moment_within_a_sphere_μB": 2.8}, "ground_state": {"method": "r²SCAN+U", "program": "dft", "energy_above_hull_meV_per_atom": 16, "magnetic_order": "antiferromagnetic"}, "notes_on_the_results": {"notes": ["In the calculated order, spins are opposed in all of the Co–Co pairs at 3.76 Å and in all at 4.07 Å. The real crystal's pattern can be another.", "It isn't an altermagnet, since a translation takes one spin's atoms to the other's, which makes the two spins' bands the same at every k-point. None of the orders that were searched is one.", "The remaining notes are on the crystal's structure and ground state.", "The crystal's relaxation began in space group I4/mmm with 12 atoms in the primitive cell, and didn't keep that symmetry."]}}